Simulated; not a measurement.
{"material": "amorphous Bi₅₇Ta₂₁Hf₁₃Zn₉ oxide", "family": "optical oxide films and glasses", "design": {"base": "Bi", "second": "Ta", "second_percent": 21, "third": "Zn", "third_percent": 9, "fourth": "Hf", "fourth_percent": 13}, "nominal_atomic_percent": {"Bi": 20.88, "Hf": 4.76, "O": 63.37, "Ta": 7.69, "Zn": 3.3}, "method": "The learned potential PET-MAD-S 1.6 cooled 6 melts of about 99 atoms (starting temperature 3700 to 4500 K) at 82 to 99 K/ps, with its pressure corrected to DFT's, to 45% of their starting temperature, and then to 300 K in a few ps. r²SCAN+rVV10 then relaxed each glass's atoms and volume at 0 K. Springs kept the hot anions from pairing. So fast a quench leaves more disorder than a real glass has, and the composition may really crystallise or unmix. VASP then calculated the cells in r²SCAN+rVV10 at one k-point, without spin. A cell counts as relaxed if no force is over 0.15 eV/Å. A learned potential proposes how the ions follow a strain or a field, and directions in which it slides are pinned. That can leave one cell's modulus a fifth too high. The moduli are Voigt's averages, an upper bound. Neighbours are counted within 1.32 times the cation's usual distance to its three nearest anions, and their means are over the cations. The mean bond length averages each kind of bond's median. The formation energy is from the elements' crystals and molecules, whose runs had their own cutoff and k-meshes, with no correction. The electrons' responses are plain r²SCAN's. ε∞ and the Born charges are from our DFT code, by perturbation theory on a 3×3×3 mesh, and the ions' part of κ from its r²SCAN+rVV10 forces at one k-point. For the charges and the ions' part, our DFT code first relaxed each cell's atoms and volume again, in r²SCAN+rVV10. ε∞, the other values and any relaxed structure shown are of the cells as VASP had relaxed them. The spectrum is VASP's, of independent electrons on a 2×2×2 mesh, with the empty bands raised by HSE06's shift. Tauc's line is fitted where α is 30,000 to 200,000 per cm, and no gap is given where it ends well below the cells' lowest transitions. The index is at 633 nm, from our DFT code's ε∞, with that spectrum's dispersion.", "check_against_measurements": {"summary": "Against measurements on dense films and bulk glasses of oxides and oxynitrides, this method's mean error, and its root-mean-square error in a change, were: density 1% low and 5% (45 cases); Young's modulus 18% low and 21% (29 cases); index 1% high and 3% (34 cases); dielectric constant κ 3% low and 37% (76 cases); Tauc gap 13% low and 23% (31 cases, and 1 with no value). Over amorphous materials of all sorts, they were 1% high and 2% for 50 bond lengths, and 1% high and 13% for 53 coordination numbers. No formation energy or thermal conductivity was compared. Those cases had ε∞, the Born charges and the forces from VASP, so the index and κ with our DFT code's haven't been compared with measurements.", "properties": {"density": {"bar": "met", "least_change_taken_as_resolved": "12%"}, "Young's modulus": {"bar": "missed, with an error in a change of 21% (23% among films), against a bar of 11% and 64% for predicting no change", "least_change_taken_as_resolved": "26%"}, "refractive index": {"bar": "missed, with an error in a change of 4.1% among films, against a bar of 3.5% and 19% for predicting no change", "least_change_taken_as_resolved": "7%"}, "dielectric constant κ": {"bar": "missed, with an error in a change of 37% (45% among films), against a bar of 15% and 90% for predicting no change", "least_change_taken_as_resolved": "57%"}, "Tauc gap": {"bar": "missed, with an error in a change of 23%, against a bar of 9% and 39% for predicting no change", "least_change_taken_as_resolved": "26%"}, "mean bond length": {"bar": "missed, with an error in a change of 2.7% among films, against a bar of 2% and 22% for predicting no change", "least_change_taken_as_resolved": "4%"}, "mean coordination number": {"bar": "missed, with an error in a change of 13% (15% among films), against a bar of 10% and 69% for predicting no change", "least_change_taken_as_resolved": "17%"}}}, "density_g_per_cm3": {"mean": 8.599, "standard_error": 0.046, "cells": 6}, "youngs_modulus_gpa": {"mean": 69.231, "standard_error": 2.14, "cells": 6}, "refractive_index": {"mean": 2.32, "standard_error": 0.007, "cells": 4}, "static_dielectric_constant": {"mean": 28.477, "standard_error": 1.889, "cells": 4}, "tauc_gap_ev": {"mean": 3.516, "standard_error": 0.04, "cells": 4}, "mean_coordination": {"mean": 5.491, "standard_error": 0.061, "cells": 6}, "mean_bond_length_angstrom": {"mean": 2.177, "standard_error": 0.01, "cells": 6}, "formation_energy_ev_per_atom": {"mean": -2.152, "standard_error": 0.012, "cells": 6}, "reuss_lower_bound_on_youngs_modulus_gpa": 61.819, "neighbours": {"Bi": {"O": {"number": 5.371, "median_distance_angstrom": 2.3}}, "Hf": {"O": {"number": 6.321, "median_distance_angstrom": 2.103}}, "O": {"Bi": {"number": 1.767, "median_distance_angstrom": 2.3}, "Hf": {"number": 0.469, "median_distance_angstrom": 2.103}, "Ta": {"number": 0.706, "median_distance_angstrom": 1.979}, "Zn": {"number": 0.233, "median_distance_angstrom": 1.987}}, "Ta": {"O": {"number": 5.783, "median_distance_angstrom": 1.979}}, "Zn": {"O": {"number": 4.4, "median_distance_angstrom": 1.987}}}, "spectrum": {"note": "Near and below the gap it includes the defect states that so fast a quench leaves.", "photon_energy_ev": [2.5, 3.0, 3.5, 4.0, 4.5, 5.0, 5.5, 6.0, 6.5], "epsilon_2": [0.0, 0.0, 0.031, 0.512, 1.745, 3.453, 4.92, 6.185, 6.7]}, "notes_on_the_results": {"remarks": ["HSE06's highest filled and lowest empty levels at Γ, which may be a defect's, lie 3.46, 3.44, 3.72, 3.58 eV apart in the cells. It puts the six levels on each side of the gap 0.77 eV further apart, on average, than r²SCAN does.", "Tauc's line is fitted to the cells' mean r²SCAN spectrum of independent electrons, raised by that much, where α is 30,000 to 200,000 cm⁻¹. α first reaches 10,000 cm⁻¹ at 3.70 eV and 100,000 cm⁻¹ at 4.35 eV.", "The cells' own indices are 2.304, 2.338, 2.318, 2.319, and those cells' mean density is 8.601 g/cm³."]}, "run_times": ["r²SCAN response to a field in our DFT code, 8 runs (96 to 104 atoms): 37 to 59 s each on one H100.", "r²SCAN+rVV10 relaxation in our DFT code, 4 runs (96 to 104 atoms): 86 to 168 s each on 8 vCPUs (AMD EPYC, Intel Xeon).", "r²SCAN+rVV10 force constants in our DFT code, along moves proposed by the learned potential PET-MAD-S 1.6, 4 runs (96 to 104 atoms): 199 to 1,190 s each on 8 vCPUs (AMD EPYC, Intel Xeon)."]}